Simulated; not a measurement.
{"film": "Ni", "face": "Ni(111)", "precursor": "Ni(CH2CHCH2)Cp", "co_reactants": ["CH3OH"], "abbreviations": {"CpH": "cyclopentadiene, C5H6", "Cp": "cyclopentadienyl, C5H5"}, "about": "A calculated cycle of thermal atomic layer deposition (ALD), in growth on one face of the film itself, so it says nothing of nucleation on another material. Its values are calculated, and use a measurement only where they say so. The precursor and the process may never have been tried, and volatility wasn't calculated. * marks an adsorbed species, (g) a gas and (s) a solid. Formulas show which atoms are joined, and no multiple bonds.", "caveat": "In rev-vdW-DF2's tests of this slab with Cl, CO and an adatom, a finer k-mesh than the energies' moved an energy of adsorption by up to 0.01 eV (0.8%), a wider cell (where the site was the same) by 0.007 eV (0.4%), and more held layers by 0.01 eV (0.6%), where the percentages are of those energies' mean size. r²SCAN+rVV10 makes the clean slab a stronger magnet than rev-vdW-DF2 does (0.81 μB an atom against 0.65), and can stand apart on it: counted from CH₄ and H₂, it puts a C atom 0.48 eV higher, against at most 0.13 on the pure metals without spin.", "series": ["Thermal ALD on Ni(111) with CH3OH, in which the metal's precursor changes", "Thermal ALD on Ni(111) from Ni(CH2CHCH2)Cp, in which the co-reactant changes", "Thermal ALD from Ni(CH2CHCH2)Cp and CH3OH, in which the film or its face changes"], "conditions": "Ni(CH2CHCH2)Cp at 10 Pa for 2 s, then CH3OH at 100 Pa for 10 s, each followed by 5 s in vacuum.", "method": {"slab": "The slab was cut from the crystal at rev-vdW-DF2's lattice (a = 3.497 Å), and is 6.1 Å thick, with its lowest 50% of atoms held. It's a magnet in rev-vdW-DF2, with up to 0.7 μB on an atom, and the learned potentials that proposed its structures take no spin.", "dft": "Plane-wave PAW DFT in our DFT code. Each adsorbed fragment and each step was calculated alone on a slab about 11 to 14 Å wide. Learned potentials proposed poses and paths, and rev-vdW-DF2 gave the structures and the adsorbates' harmonic vibrations. r²SCAN+rVV10, optB88-vdW and RPBE are single points on those. optB88-vdW is close kin to rev-vdW-DF2, so their agreement shows little. RPBE has no dispersion, and can leave a molecule unbound on those structures, which acts as a false barrier to its landing, so its kinetics means little for bulky precursors.", "network": "The steps were listed by rule: the loss of each ligand, the scissions of small fragments, chosen transfers of H and of ligands, and the ways to volatile products. A step outside that list may be faster. A metal complex or silane that any of our cycles doses is taken only in the pose in which it lands, even where a step makes it on the face. Some have a form that is lower by 0.2 to about 2 eV, so such a step can be far too slow. A larger ligand breaks down only by the one or two routes that a rough search with the learned potential PET-MAD found easiest, and takes H in one order. That choice matters: for one Ru precursor, adding other cycles' carbon fragments cut the growth 7 to 600 times, and the precursor's own deposition thousands of times.", "rates": "Harmonic transition-state theory, on the adsorbates' own modes less a saddle's lowest, with those under 50 cm⁻¹ raised to that, and ideal gases with their full entropy. There's no tunnelling, and equivalent paths count once. Diffusion and a molecule's landing in its adsorbed state are assumed to have no barrier. An atom joins or leaves a solid, with no barrier, as a bare adatom. On a flat face a lone one usually lies well above the solid, so the last ligand may leave more easily at a real step or island. A metal atom can also do so with one of the face's O, as at a kink, and in a further run with one halogen. Either can give etching, which may or may not be real. Where DFT's layers of a compound film's own elements, or of Al or Zn, gather into islands, atoms also pass straight between those and the solids, which can speed etching as well as growth, though a step's values are a lone adatom's. Other atoms first have to leave theirs.", "simulation": "Our own mean-field rate equations, with 15 sites a nm² and nothing fitted to measurements, ran from the clean face for up to 100 cycles. Residues can go on building up for thousands, so even a growth that isn't marked as still changing may later fall, or stop. By-products never return, one with a metal, Si or B but no C or H leaves no faster than its vapour pressure in that functional allows (where it isn't also a reactant, and the calculated solids and 100 Pa of O2 can make it up; RPBE's is often many powers of ten above the others', and can give false etching), and the face keeps its structure. In a cycle, residues stay on top and block the face, and a solid that their chemical potentials favour is only noted. The precursor was also run by itself, on the steps that all its cycles on this face share, and once more with its metal's carbides, nitrides, oxides and phosphides free to grow and one atomic layer of the film within reach. Any carbon of its own can also become graphite, with no barrier, in a third such run, and in no other. In those three its own O, and its N except on a nitride, are crowded as its other fragments are. No other solid has a surface of its own, so the model can miss the growth of an oxide that ends a real window. The cycles ended sooner only where they repeated exactly, or were very slow to integrate. Any others are marked as still changing if their deposit varied by over 5% plus 0.005 atoms a nm² in the last 30, unless they swing. A swing's mean can depend on the time steps. Bare foreign adatoms that are under 1e-20 a site name no solid, unless the face also holds islands of them, or bare carbon chains.", "crowding": "A fragment's binding weakens as in DFT's layers of it, or of one with the same two or more atoms other than H, and steeply beyond the densest, which a small cell can make too sharp for a large ligand. Any other, and NH3, is raised by the layer's spreading pressure times its van der Waals footprint, and if it's volatile by at most its binding. Any attraction in DFT's layers is left out, unless single atoms gather into islands. A gas with a calculated vapour pressure counts as volatile above 1e-4 Pa, a sharp switch that can itself start or stop the growth. Only this cycle's own layers lend their curves, so another cycle on this face may crowd the same fragment differently. A molecule that may lie on top of the layer takes almost no room, so one that evaporates slowly can pile up past a layer. A metal complex's saddle is raised as its reactants are, and any other by the mean of its two sides. There are no hydrogen bonds between unlike species, so NH3 and H2O are hindered too much. In 5678 of our rev-vdW-DF2 calculations of a fragment or a saddle in a layer of another, made after this rule was chosen, the mean rise was 0.52 eV, and 0.80 eV by this rule, whose mean error was 0.50 eV (77% of the rises' mean size). 40% of those layers were of O, CO, Cl or F, and 75% on pure metals. A full layer can jam, since a step's products need their whole size in it, which can give a false lack of growth. Growth can be very sensitive to those sizes: making one residue 7% smaller cut one cycle's a hundredfold, and giving fragments that differ only in H their own sizes, in place of one, moved some onsets by over 200 K, in several functionals alike. The model also assumes that H crowds only H, that bare metal atoms crowd only each other, that a co-reactant's own O, N, halogen, Si, B, Al or Zn species crowd only each other (but for O beside a halide or oxide precursor), and that all the rest crowd each other. In DFT's layers those groups do crowd each other. The assumption stands in for a real layer's defects and for reactions on top of it, so the groups' amounts can add up to more than a real face holds. One further run has a single group. Where a layer was calculated in two cells, and its lone fragment binds more strongly in the wider one than in the narrower, that gain is left out, as is any smaller repulsion."}, "checks_against_measurements": ["This model missed our pass mark against published processes (70% of each outcome right, and temperatures within 50 K, better than guessing their median and 75% in order). So did an earlier version, whose cases guided its changes. It ran at its own doses, on flat faces, and is fitted to no case, but wasn't built blind to any. Growth counted, self-limited or not, at any temperature that the paper tried, unless one foreign solid stayed favoured. The figures are rev-vdW-DF2's. Its new cases are too few for a pass. Of 6 processes that grew the metal, it grew it in 3, but all of those are just old cases with one more dose. In 6 that grew an oxide or a nitride, it grew no metal, but nothing else either. For 7 precursors, its temperatures of decomposition were a mean 219 K from the published ones (42% of the absolute temperature; +162 K with its sign), or 120 K (23%; +40 K) if their carbon can become graphite, against 85 K for guessing their median. Many of the published ones are only upper bounds, and one is disputed. On the old cases, which are no test of the changes, it grew the metal in 19 of the 24 that did (RPBE in 4, and rev-vdW-DF2 in 2 if every adsorbate crowds every other), and wrongly in 3 of the 11 that didn't. It was off by 78 K (16%; +58 K) in 18 lowest reported temperatures of growth, against 47 K for guessing, and by 267 K (50%; +255 K) in 8 of decomposition, or 126 K (24%; +37 K) with graphite, against 86 K. Temperatures outside 50 to 650 °C count as those ends, and without graphite 9 of the 15 precursors didn't decompose below 650 °C. Most of the processes that grew the metal burn the ligands of Ru, Rh or Ir, and none confirms the model's growth from a chloride, or of a silicide or an aluminide.", "The model also missed our pass mark on published processes for Co, Cu, Ni, Pt, W and four nitrides, with no silicide or aluminide among them. They were listed beforehand, but the model was then changed after runs on closely related cycles, and a few weren't calculated. In rev-vdW-DF2 it grew the metal in 13 of 15 that did (7 if every adsorbate crowds every other, and 4 in RPBE), though two of those were only a Cu precursor's own decomposition. The count stayed at 13 until more of nitrogen's steps were added, which made it 14, but that came after these results had been seen, so the gain is no test. It grew the metal in just 2 of 12 more that had been set aside as poorer tests. It grew a conducting nitride in 2 of 10 that did, and only from 450 °C. Of 28 that gave an oxide, another nitride or nothing, it wrongly grew the conductor in 11 (4 with that crowding), and nothing in 14. With O₂ or O₃ as the only co-reactant, all 12 processes of Co, Cu, Ni and W really gave oxides, but it gave the metal in 7. It was off by a mean 122 K (23% of the absolute temperature; +89 K with its sign) in 11 lowest reported temperatures of growth, most of all on the nitrides, against 79 K for guessing their median. In 11 temperatures of decomposition, many only bounds and none on Cu or Ni, it was off by 264 K (51%; +264 K), or 135 K (26%; +84 K) with graphite, against 66 K. Those figures count as 650 °C the 2 that didn't grow below that, and the 7 that didn't decompose (1 with graphite).", "Against the tabulated enthalpies of 26 whole reactions of 12 precursors (halides, carbonyls and RuO₄), for each molecule of precursor, the mean absolute error was 1.57 eV (47% of the mean size) in rev-vdW-DF2, 1.59 (47%) in r²SCAN+rVV10, 1.94 (57%) in optB88-vdW and 1.76 (52%) in RPBE. Every one was too far uphill in every method, so the methods' spread doesn't show this error. VASP repeated three of them in all but RPBE, and was a further 0.05 to 0.36 eV uphill (2% to 13% of the error). In rev-vdW-DF2, 93 differences between them of over 0.3 eV (5.1 on average) were 15% off, and 95% had the right sign. So rev-vdW-DF2 missed our pass mark (0.5 eV and 15%). For 3 that burn two precursors' ligands, the mean absolute error was 5.53 eV (8.9% of the mean size) in rev-vdW-DF2, 4.46 (7.1%) in r²SCAN+rVV10, 5.67 (9.1%) in optB88-vdW and 4.88 (7.8%) in RPBE. So rev-vdW-DF2 missed our pass mark (the same).", "Against 15 barriers of small molecules on Ru, Rh, Ir and NiAl, derived from measurements (three are those of functionals that match molecular beams, one of them RPBE), the mean absolute error was 0.41 eV (46% of the mean size) in rev-vdW-DF2, 0.50 (55%) in r²SCAN+rVV10, 0.35 (39%) in optB88-vdW and 0.16 (18%) in RPBE. On average rev-vdW-DF2 put the 7 from the gas 0.56 eV (77%) too low, the 5 splittings on the surface 0.29 eV (31%) too low and the 3 recombinations 0.28 eV (22%) too high. In rev-vdW-DF2, 29 differences between them of over 0.2 eV (0.87 on average) were 58% off, and 86% had the right sign. So rev-vdW-DF2 missed our pass mark (0.2 eV and 25%, with differences under 50% off and 85% right in sign). RPBE met it. Trends between faces are barely tested. No measured case had a halogen, a precursor or a large ligand, or was on Mo or a silicide.", "Against 9 binding energies of H, O and small molecules on Ru, Rh and Ir, derived from measurements, the mean absolute error was 0.33 eV (29% of the mean size) in rev-vdW-DF2, 0.49 (43%) in r²SCAN+rVV10, 0.33 (29%) in optB88-vdW and 0.29 (25%) in RPBE. In rev-vdW-DF2, all of them were too strong. RPBE's error is mostly that of NH₃ and two alkanes, which it binds too weakly or not at all. In rev-vdW-DF2, 7 differences between them of over 0.2 eV (0.61 on average) were 25% off, and 100% had the right sign. So rev-vdW-DF2 missed our pass mark (0.2 eV and 25%, with differences under 50% off and 85% right in sign). Trends between faces are barely tested. No measured case had a halogen, a precursor or a large ligand, or was on Mo or a compound."], "this_network": {"fragments": 77, "steps": {"with a saddle": 107, "with no saddle on their lowest proposed path": 1, "with an estimated top": 3}, "layers": 13}, "how_steps_are_given": "Each functional's list is the reaction energy and the barrier (electronic, in eV), and log10 of the rate constant per second at 200, 300 and 400 °C. All are for the bare face, and count from reactants that lie apart, so crowding changes them. A rate is the constant times each reactant's coverage, and a landing's is for one site at its dose's pressure. The bonds and the prefactor are rev-vdW-DF2's, and the prefactor goes with the electronic barrier at 300 °C. The lists of fastest steps rank only scissions, chosen transfers and desorption, and not additions or most other reverse steps, which may be faster.", "cycle": {"simulation": "rev-vdW-DF2's at 400 °C", "outcome": "no growth of Ni, with solid C favoured", "route": "A closed route for one unit of film, which doesn't run at any useful rate. It's pieced together from the commonest steps in any of that simulation's cycles, with a preference for taking up a co-reactant and for ordinary by-products.", "net": {"reaction": "Ni(CH2CHCH2)Cp(g) + 3/2 CH3OH(g) → Ni(s) + 8/3 CH3CHCH2(g) + 3/2 CO(g)", "electronic energy, and free energy at 200, 300 and 400 °C with each gas at 1 bar, in eV": {"rev-vdW-DF2": [0.11, -1.46, -1.76, -2.05], "r²SCAN+rVV10": [0.23, -1.34, -1.64, -1.93], "optB88-vdW": [-0.11, -1.68, -1.98, -2.27], "RPBE": [-0.39, -1.95, -2.25, -2.55]}, "agreement": "The functionals agree on the sign at 300 °C, where they differ by up to 0.61 eV, or 32% of its mean size.", "by_other_methods": {"about": "Enthalpy at 298 K, partly from measurement. The gases and the solid's free atoms are in each method, in Gaussians, with rev-vdW-DF2's vibrations. The atoms condense by their elements' measured enthalpies of sublimation (CRC Handbook, 2000), and a compound forms from its elements in rev-vdW-DF2. It has no spin–orbit coupling, whose lowering of a heavy atom would put deposition further downhill. No rate or simulation uses it. Against the tabulated enthalpies of 12 reductions of gaseous halides and oxides by H₂, the mean absolute error was 0.46 eV (20% of the mean size) in ωB97M-V, 0.55 (23%) in ωB97M(2) and 0.35 (15%) in CCSD(T). So ωB97M-V missed our pass mark (0.5 eV and 15%). On the 26 reactions by which the slabs' methods were checked, the mean absolute error was 0.72 eV (21% of the mean size) in ωB97M-V, 0.85 (25%) in ωB97M(2) and 0.32 (9.4%) in CCSD(T). On the 3 that burn ligands, the mean absolute error was 1.68 eV (2.7% of the mean size) in ωB97M-V, 1.68 (2.7%) in ωB97M(2) and 0.32 (2.1%) in CCSD(T) (on the 1 that gave a value). No scored case had Rh or Ir. The double hybrid ωB97M(2) can break down on Ni and Co complexes: it gives 4.0 eV for Ni(CO)4 → Ni + 4 CO, over twice CCSD(T)'s 1.9. No scored case had Co.", "enthalpy_at_25_°C_eV": {"CCSD(T)": -0.16, "ωB97M-V": -1.16, "ωB97M(2)": 0.8}}}, "doses": [{"dose": "Ni(CH2CHCH2)Cp", "sum": "Ni(CH2CHCH2)Cp(g) + 3 CCHCHC* → Ni(s) + 8/3 CH3CHCH2(g) + 6 C2*", "steps": [{"step": "Ni(CH2CHCH2)Cp(g) → Ni(CH2CHCH2)(Cp)*", "rev-vdW-DF2": [-1.08, 0.0, 3.8, 3.8, 3.7], "r²SCAN+rVV10": [-1.18, 0.0, 3.8, 3.8, 3.7], "optB88-vdW": [-1.03, 0.0, 3.8, 3.8, 3.7], "RPBE": [0.55, 0.55, -6.0, -4.9, -4.1]}, {"step": "Ni(CH2CHCH2)(Cp)* → Ni(cyclo[CCHCHCHCH])(CH2CHCH2)* + H*", "rev-vdW-DF2": [-1.73, 0.55, 8.1, 9.0, 9.6], "r²SCAN+rVV10": [-1.84, 0.5, 8.6, 9.3, 9.9], "optB88-vdW": [-1.71, 0.53, 8.3, 9.1, 9.7], "RPBE": [-1.18, 0.42, 9.5, 10.1, 10.6], "bonds_at_the_saddle": "C–H 1.65 Å", "log10_prefactor": 13.8}, {"step": "Ni(cyclo[CCHCHCHCH])(CH2CHCH2)* → Ni(CH2CHCH2)* + cyclo[CCHCHCHCH]*", "note": "Its lowest proposed path only rose, with no saddle, so the barrier is a lower bound for that path.", "rev-vdW-DF2": [0.91, 0.91, 4.4, 6.0, 7.1], "r²SCAN+rVV10": [1.04, 1.04, 3.0, 5.0, 6.4], "optB88-vdW": [0.88, 0.88, 4.7, 6.4, 7.4], "RPBE": [0.62, 0.69, 6.1, 7.3, 8.2], "log10_prefactor": 14.0}, {"step": "cyclo[CCHCHCHCH]* → CHCHCHCHC*", "rev-vdW-DF2": [-0.25, 0.58, 7.0, 8.0, 8.7], "r²SCAN+rVV10": [-0.37, 0.61, 6.7, 7.7, 8.5], "optB88-vdW": [-0.23, 0.65, 6.2, 7.4, 8.2], "RPBE": [-0.17, 0.7, 5.7, 6.9, 7.8], "bonds_at_the_saddle": "C–C 1.92 Å", "log10_prefactor": 13.1}, {"step": "CHCHCHCHC* → CHCCHCHC* + H*", "rev-vdW-DF2": [-0.28, 0.75, 6.7, 7.9, 8.8], "r²SCAN+rVV10": [-0.09, 0.98, 4.2, 5.9, 7.0], "optB88-vdW": [-0.24, 0.76, 6.6, 7.8, 8.6], "RPBE": [-0.29, 0.72, 7.0, 8.2, 9.0], "bonds_at_the_saddle": "C–H 1.52 Å", "log10_prefactor": 14.5}, {"step": "CHCCHCHC* → CCHCHC* + CH*", "rev-vdW-DF2": [0.39, 1.11, 1.4, 3.4, 4.8], "r²SCAN+rVV10": [0.41, 1.06, 1.9, 3.8, 5.2], "optB88-vdW": [0.43, 1.18, 0.7, 2.8, 4.3], "RPBE": [0.55, 1.32, -0.8, 1.6, 3.3], "bonds_at_the_saddle": "C–C 1.93 Å", "log10_prefactor": 13.2}, {"step": "CCHCHC* → 2 CHC*", "times": "4", "rev-vdW-DF2": [0.29, 1.38, -0.5, 2.0, 3.8], "r²SCAN+rVV10": [0.21, 1.32, 0.2, 2.5, 4.2], "optB88-vdW": [0.34, 1.45, -1.2, 1.4, 3.3], "RPBE": [0.37, 1.49, -1.6, 1.1, 3.0], "bonds_at_the_saddle": "C–C 1.98 Å", "log10_prefactor": 14.2}, {"step": "CHC* → C2* + H*", "times": "19/3", "rev-vdW-DF2": [0.51, 1.3, 1.0, 3.1, 4.7], "r²SCAN+rVV10": [0.42, 1.28, 1.2, 3.3, 4.8], "optB88-vdW": [0.53, 1.35, 0.4, 2.6, 4.2], "RPBE": [0.57, 1.35, 0.4, 2.7, 4.3], "bonds_at_the_saddle": "C–H 1.46 Å", "log10_prefactor": 14.5}, {"step": "Ni(CH2CHCH2)* + H* → Ni* + CH3CHCH2*", "note": "Its top is the highest of several saddles.", "rev-vdW-DF2": [0.36, 0.79, 4.4, 5.8, 6.8], "r²SCAN+rVV10": [0.25, 0.74, 5.0, 6.3, 7.2], "optB88-vdW": [0.38, 0.89, 3.3, 4.9, 6.0], "RPBE": [0.65, 1.15, 0.6, 2.7, 4.1], "bonds_at_the_saddle": "Ni–C 1.96 Å, C–H 1.75 Å", "log10_prefactor": 12.8}, {"step": "CHC* + H* → C2H2*", "times": "5/3", "rev-vdW-DF2": [-0.31, 0.82, 5.1, 6.6, 7.7], "r²SCAN+rVV10": [-0.29, 0.84, 4.9, 6.5, 7.6], "optB88-vdW": [-0.34, 0.83, 4.9, 6.5, 7.6], "RPBE": [-0.39, 0.85, 4.8, 6.3, 7.5], "bonds_at_the_saddle": "C–H 1.77 Å", "log10_prefactor": 13.8}, {"step": "C2* → 2 C*", "times": "1/3", "rev-vdW-DF2": [0.36, 1.46, -2.3, 0.4, 2.3], "r²SCAN+rVV10": [0.66, 1.79, -5.7, -2.5, -0.2], "optB88-vdW": [0.37, 1.49, -2.6, 0.1, 2.0], "RPBE": [0.51, 1.56, -3.3, -0.4, 1.6], "bonds_at_the_saddle": "C–C 2.00 Å", "log10_prefactor": 13.3}, {"step": "C* + H* → CH*", "times": "2/3", "rev-vdW-DF2": [-0.43, 0.87, 4.6, 6.2, 7.3], "r²SCAN+rVV10": [-0.42, 0.85, 4.8, 6.3, 7.5], "optB88-vdW": [-0.48, 0.88, 4.5, 6.1, 7.3], "RPBE": [-0.58, 0.85, 4.7, 6.3, 7.4], "bonds_at_the_saddle": "C–H 1.73 Å", "log10_prefactor": 13.8}, {"step": "C2H2* + CH* → CHCHCH*", "times": "5/3", "rev-vdW-DF2": [0.28, 1.04, 1.8, 3.7, 5.1], "r²SCAN+rVV10": [0.17, 0.98, 2.4, 4.3, 5.5], "optB88-vdW": [0.23, 1.06, 1.5, 3.5, 4.9], "RPBE": [0.25, 1.05, 1.6, 3.6, 5.0], "bonds_at_the_saddle": "C–C 1.98 Å", "log10_prefactor": 12.9}, {"step": "CHCHCH* + H* → CH2CHCH*", "times": "5/3", "rev-vdW-DF2": [0.13, 0.58, 7.1, 8.2, 9.0], "r²SCAN+rVV10": [0.06, 0.56, 7.3, 8.4, 9.1], "optB88-vdW": [0.11, 0.6, 6.9, 8.1, 8.9], "RPBE": [0.05, 0.56, 7.3, 8.4, 9.1], "bonds_at_the_saddle": "C–H 1.70 Å", "log10_prefactor": 13.3}, {"step": "CH2CHCH* + H* → CH2CHCH2*", "times": "5/3", "rev-vdW-DF2": [0.0, 0.56, 7.5, 8.5, 9.3], "r²SCAN+rVV10": [-0.01, 0.58, 7.2, 8.3, 9.1], "optB88-vdW": [-0.04, 0.56, 7.4, 8.5, 9.2], "RPBE": [-0.07, 0.56, 7.5, 8.5, 9.3], "bonds_at_the_saddle": "C–H 1.75 Å", "log10_prefactor": 13.4}, {"step": "CH2CHCH2* + H* → CH3CHCH2*", "times": "5/3", "rev-vdW-DF2": [0.25, 0.72, 5.3, 6.8, 7.8], "r²SCAN+rVV10": [0.3, 0.88, 3.6, 5.4, 6.6], "optB88-vdW": [0.12, 0.65, 6.1, 7.4, 8.3], "RPBE": [-0.08, 0.52, 7.4, 8.5, 9.3], "bonds_at_the_saddle": "C–H 1.44 Å", "log10_prefactor": 13.1}, {"step": "CH3CHCH2* → CH3CHCH2(g)", "times": "8/3", "rev-vdW-DF2": [1.11, 1.11, 5.8, 7.8, 9.1], "r²SCAN+rVV10": [1.31, 1.31, 3.6, 6.0, 7.6], "optB88-vdW": [1.04, 1.04, 6.5, 8.4, 9.6], "RPBE": [0.05, 0.05, 13.0, 13.1, 13.1], "log10_prefactor": 17.5}, {"step": "Ni* → Ni(s)", "reaction_energy_eV": {"rev-vdW-DF2": -1.17, "r²SCAN+rVV10": -1.26, "optB88-vdW": -1.11, "RPBE": -1.05}}]}, {"dose": "CH3OH", "sum": "3/2 CH3OH(g) + 6 C2* → 3 CCHCHC* + 3/2 CO(g)", "steps": [{"step": "CH3OH(g) → CH3OH*", "times": "3/2", "rev-vdW-DF2": [-0.58, 0.0, 5.2, 5.1, 5.1], "r²SCAN+rVV10": [-0.75, 0.0, 5.2, 5.1, 5.1], "optB88-vdW": [-0.63, 0.0, 5.2, 5.1, 5.1], "RPBE": [0.0, 0.0, 1.6, 1.8, 2.0]}, {"step": "CH3OH* → CH2OH* + H*", "times": "3/2", "rev-vdW-DF2": [0.05, 0.81, 5.7, 6.9, 7.7], "r²SCAN+rVV10": [0.02, 0.98, 3.8, 5.4, 6.5], "optB88-vdW": [0.19, 0.91, 4.6, 6.0, 7.0], "RPBE": [0.42, 0.93, 4.5, 5.9, 6.9], "bonds_at_the_saddle": "C–H 1.56 Å", "log10_prefactor": 14.0}, {"step": "CH2OH* → CHOH* + H*", "times": "3/2", "rev-vdW-DF2": [-0.32, 0.43, 9.9, 10.6, 11.0], "r²SCAN+rVV10": [-0.16, 0.63, 7.8, 8.8, 9.5], "optB88-vdW": [-0.23, 0.48, 9.5, 10.2, 10.7], "RPBE": [-0.29, 0.37, 10.6, 11.1, 11.5], "bonds_at_the_saddle": "C–H 1.55 Å", "log10_prefactor": 14.4}, {"step": "CHOH* → COH* + H*", "times": "3/2", "rev-vdW-DF2": [-0.74, 0.09, 12.7, 12.8, 12.9], "r²SCAN+rVV10": [-0.68, 0.12, 12.5, 12.6, 12.6], "optB88-vdW": [-0.73, 0.12, 12.4, 12.5, 12.6], "RPBE": [-0.7, 0.12, 12.5, 12.6, 12.7], "bonds_at_the_saddle": "C–H 1.50 Å", "log10_prefactor": 13.6}, {"step": "COH* → CO* + H*", "times": "3/2", "rev-vdW-DF2": [-1.0, 0.97, 4.2, 5.7, 6.8], "r²SCAN+rVV10": [-1.08, 1.07, 3.2, 4.9, 6.0], "optB88-vdW": [-1.02, 0.99, 4.0, 5.5, 6.6], "RPBE": [-1.0, 1.08, 3.1, 4.8, 6.0], "bonds_at_the_saddle": "O–H 1.31 Å", "log10_prefactor": 14.2}, {"step": "C2* + H* → CHC*", "times": "6", "rev-vdW-DF2": [-0.51, 0.79, 5.5, 6.9, 7.9], "r²SCAN+rVV10": [-0.42, 0.86, 4.7, 6.3, 7.4], "optB88-vdW": [-0.53, 0.82, 5.1, 6.6, 7.6], "RPBE": [-0.57, 0.78, 5.6, 7.0, 7.9], "bonds_at_the_saddle": "C–H 1.46 Å", "log10_prefactor": 13.8}, {"step": "2 CHC* → CCHCHC*", "times": "3", "rev-vdW-DF2": [-0.29, 1.1, 1.1, 3.2, 4.6], "r²SCAN+rVV10": [-0.21, 1.11, 1.0, 3.1, 4.5], "optB88-vdW": [-0.34, 1.11, 1.0, 3.1, 4.6], "RPBE": [-0.37, 1.12, 0.9, 3.0, 4.5], "bonds_at_the_saddle": "C–C 1.98 Å", "log10_prefactor": 12.8}, {"step": "CO* → CO(g)", "times": "3/2", "rev-vdW-DF2": [2.01, 2.01, -4.7, -1.1, 1.4], "r²SCAN+rVV10": [2.03, 2.03, -4.9, -1.3, 1.2], "optB88-vdW": [1.93, 1.93, -3.9, -0.4, 2.0], "RPBE": [1.48, 1.48, 1.0, 3.6, 5.4], "log10_prefactor": 16.5}]}]}, "competing_reactions": {"fastest_steps_of_each_reactant_and_ligand": {"Ni(CH2CHCH2)(Cp)*": [{"step": "Ni(CH2CHCH2)(Cp)* → Ni(cyclo[CCHCHCHCH])(CH2CHCH2)* + H*", "values": "as above"}, {"step": "Ni(CH2CHCH2)(Cp)* → Ni(CH2CHCH2)* + (Cp)*", "rev-vdW-DF2": [-1.5, 8.1, 8.8, 9.3], "r²SCAN+rVV10": [-1.48, 0.52, 7.5, 8.3, 8.9], "optB88-vdW": [-1.55, 0.48, 8.0, 8.7, 9.2], "RPBE": [-1.3, 0.77, 4.9, 6.1, 7.0], "bonds_at_the_saddle": "Ni–C 1.99 Å", "log10_prefactor": 12.9}, {"step": "Ni(CH2CHCH2)(Cp)* → Ni(CH2CHCH)(Cp)* + H*", "rev-vdW-DF2": [-1.61, 0.55, 7.8, 8.6, 9.2], "r²SCAN+rVV10": [-1.85, 0.51, 8.2, 8.9, 9.5], "optB88-vdW": [-1.55, 0.55, 7.8, 8.6, 9.2], "RPBE": [-1.2, 0.4, 9.4, 9.9, 10.3], "bonds_at_the_saddle": "C–H 1.50 Å", "log10_prefactor": 13.4}, {"step": "Ni(CH2CHCH2)(Cp)* → Ni(CH2CHCH2)Cp(g)", "rev-vdW-DF2": [1.08, 1.08, 5.5, 7.4, 8.8], "r²SCAN+rVV10": [1.18, 1.18, 4.4, 6.5, 8.0], "optB88-vdW": [1.03, 1.03, 6.1, 7.9, 9.1], "RPBE": [-0.55, 0.0, 13.0, 13.1, 13.1], "log10_prefactor": 16.9}], "CH3OH*": [{"step": "CH3OH* → CH3OH(g)", "rev-vdW-DF2": [0.58, 0.58, 10.4, 11.3, 11.9], "r²SCAN+rVV10": [0.75, 0.75, 8.6, 9.8, 10.6], "optB88-vdW": [0.63, 0.63, 9.8, 10.8, 11.5], "RPBE": [0.0, 0.0, 13.0, 13.1, 13.1], "log10_prefactor": 16.4}, {"step": "CH3OH* → CH2OH* + H*", "values": "as above"}, {"step": "CH3OH* → CH3O* + H*", "rev-vdW-DF2": [-0.59, 0.9, 5.5, 6.9, 7.8], "r²SCAN+rVV10": [-0.82, 0.88, 5.8, 7.1, 8.0], "optB88-vdW": [-0.56, 0.95, 5.0, 6.4, 7.4], "RPBE": [-0.31, 1.06, 3.8, 5.4, 6.6], "bonds_at_the_saddle": "O–H 1.31 Å", "log10_prefactor": 14.8}], "CH2CHCH2*": [{"step": "CH2CHCH2* → CH2CHCH* + H*", "rev-vdW-DF2": [0.0, 0.55, 8.3, 9.1, 9.7], "r²SCAN+rVV10": [0.01, 0.59, 7.9, 8.8, 9.4], "optB88-vdW": [0.04, 0.6, 7.8, 8.7, 9.4], "RPBE": [0.07, 0.62, 7.5, 8.5, 9.2], "bonds_at_the_saddle": "C–H 1.75 Å", "log10_prefactor": 14.0}], "(Cp)*": [{"step": "(Cp)* → CHCHCHCHCH*", "rev-vdW-DF2": [0.52, 0.9, 3.6, 5.2, 6.3], "r²SCAN+rVV10": [0.49, 0.91, 3.6, 5.1, 6.3], "optB88-vdW": [0.61, 0.97, 2.9, 4.6, 5.8], "RPBE": [0.7, 1.02, 2.4, 4.2, 5.4], "bonds_at_the_saddle": "C–C 2.04 Å", "log10_prefactor": 13.2}, {"step": "(Cp)* → cyclo[CCHCHCHCH]* + H*", "rev-vdW-DF2": [0.67, 1.19, 2.2, 4.2, 5.6], "r²SCAN+rVV10": [0.68, 1.25, 1.6, 3.7, 5.1], "optB88-vdW": [0.72, 1.24, 1.6, 3.7, 5.2], "RPBE": [0.74, 1.28, 1.2, 3.4, 4.9], "bonds_at_the_saddle": "C–H 1.89 Å", "log10_prefactor": 14.7}]}, "the_precursor_alone": {"about": "One dose and purge of the precursor on the clean face at 400 °C, in rev-vdW-DF2's simulation.", "gases_given_off_less_taken_up_per_nm2": {"H2(g)": 6.8, "Ni(CH2CHCH2)Cp(g)": -2.2, "C2H2(g)": 0.0097}, "left_on_each_nm2": {"CCHCHC*": 2.3, "CCHCCHC*": 0.99, "CHCCHC*": 0.78}, "one_of_its_routes": "Ni(CH2CHCH2)Cp(g) → Ni(s) + 2 CCHCHC* + 3 H2(g)", "steps": [{"step": "Ni(CH2CHCH2)Cp(g) → Ni(CH2CHCH2)(Cp)*", "values": "as above"}, {"step": "Ni(CH2CHCH2)(Cp)* → Ni(cyclo[CCHCHCHCH])(CH2CHCH2)* + H*", "values": "as above"}, {"step": "Ni(cyclo[CCHCHCHCH])(CH2CHCH2)* → Ni(CH2CHCH2)* + cyclo[CCHCHCHCH]*", "values": "as above"}, {"step": "cyclo[CCHCHCHCH]* → CHCHCHCHC*", "values": "as above"}, {"step": "CHCHCHCHC* → CHCCHCHC* + H*", "values": "as above"}, {"step": "CHCCHCHC* → CCHCHC* + CH*", "values": "as above"}, {"step": "Ni(CH2CHCH2)* → Ni* + CH2CHCH2*", "rev-vdW-DF2": [0.11, 0.42, 7.8, 8.5, 9.0], "r²SCAN+rVV10": [-0.05, 0.32, 8.9, 9.4, 9.8], "optB88-vdW": [0.26, 0.46, 7.4, 8.1, 8.7], "RPBE": [0.72, 0.9, 2.7, 4.3, 5.4], "bonds_at_the_saddle": "Ni–C 2.65 Å", "log10_prefactor": 12.2}, {"step": "CH2CHCH2* → CH2CHCH* + H*", "values": "as above"}, {"step": "CH2CHCH* → CHCHCH* + H*", "rev-vdW-DF2": [-0.13, 0.45, 9.5, 10.1, 10.6], "r²SCAN+rVV10": [-0.06, 0.5, 8.9, 9.7, 10.3], "optB88-vdW": [-0.11, 0.49, 9.0, 9.8, 10.3], "RPBE": [-0.05, 0.51, 8.8, 9.6, 10.2], "bonds_at_the_saddle": "C–H 1.70 Å", "log10_prefactor": 14.1}, {"step": "CHCHCH* → C2H2* + CH*", "rev-vdW-DF2": [-0.28, 0.75, 5.2, 6.6, 7.6], "r²SCAN+rVV10": [-0.17, 0.81, 4.7, 6.1, 7.1], "optB88-vdW": [-0.23, 0.83, 4.5, 6.0, 7.0], "RPBE": [-0.25, 0.81, 4.7, 6.1, 7.2], "bonds_at_the_saddle": "C–C 1.98 Å", "log10_prefactor": 13.2}, {"step": "2 CH* → C2H2*", "rev-vdW-DF2": [-0.32, 0.75, 5.0, 6.5, 7.4], "r²SCAN+rVV10": [-0.52, 0.66, 6.0, 7.3, 8.1], "optB88-vdW": [-0.28, 0.78, 4.6, 6.1, 7.2], "RPBE": [-0.31, 0.78, 4.7, 6.2, 7.2], "bonds_at_the_saddle": "C–C 1.90 Å", "log10_prefactor": 13.0}, {"step": "C2H2* → CHC* + H*", "times": "2", "rev-vdW-DF2": [0.31, 1.13, 2.9, 4.8, 6.1], "r²SCAN+rVV10": [0.29, 1.13, 2.9, 4.8, 6.2], "optB88-vdW": [0.34, 1.17, 2.4, 4.4, 5.8], "RPBE": [0.39, 1.24, 1.7, 3.9, 5.3], "bonds_at_the_saddle": "C–H 1.77 Å", "log10_prefactor": 14.7}, {"step": "2 CHC* → CCHCHC*", "values": "as above"}, {"step": "2 H* → H2*, with no saddle by assumption", "times": "3", "note": "Many starts of H2* fell apart as they relaxed on the learned potential PET-MAD, so the simulation lets it split and rejoin with no saddle, beside any path that has one. DFT didn't test that.", "reaction_energy_eV": {"rev-vdW-DF2": 0.82, "r²SCAN+rVV10": 0.85, "optB88-vdW": 0.79, "RPBE": 0.76}}, {"step": "H2* → H2(g)", "times": "3", "rev-vdW-DF2": [0.26, 0.26, 11.8, 12.2, 12.4], "r²SCAN+rVV10": [0.35, 0.35, 10.9, 11.4, 11.7], "optB88-vdW": [0.2, 0.2, 12.5, 12.7, 12.9], "RPBE": [0.0, 0.0, 13.0, 13.1, 13.1], "log10_prefactor": 14.4}, {"step": "Ni* → Ni(s)", "values": "as above"}]}, "by_thermodynamics": {"about": "Each reactant's most favourable overall reaction by itself or with the film, whatever its rate, among the calculated solids and this network's gases, by rev-vdW-DF2's free energy at 300 °C.", "Ni(CH2CHCH2)Cp": {"reaction": "Ni(CH2CHCH2)Cp(g) → Ni(s) + 11/2 C(s) + 5/2 CH4(g)", "electronic energy, and free energy at 200, 300 and 400 °C with each gas at 1 bar, in eV": {"rev-vdW-DF2": [-4.39, -5.11, -5.25, -5.38], "r²SCAN+rVV10": [-4.53, -5.25, -5.39, -5.52], "optB88-vdW": [-4.5, -5.22, -5.36, -5.49], "RPBE": [-3.59, -4.31, -4.45, -4.57]}, "agreement": "The functionals agree on the sign at 300 °C, where they differ by up to 0.94 eV, or 18% of its mean size."}, "CH3OH": {"reaction": "CH3OH(g) → 1/4 CO2(g) + 3/4 CH4(g) + 1/2 H2O(g)", "electronic energy, and free energy at 200, 300 and 400 °C with each gas at 1 bar, in eV": {"rev-vdW-DF2": [-0.68, -0.99, -1.04, -1.09], "r²SCAN+rVV10": [-0.7, -1.01, -1.06, -1.11], "optB88-vdW": [-0.68, -0.99, -1.04, -1.1], "RPBE": [-0.78, -1.09, -1.15, -1.2]}, "agreement": "The functionals agree on the sign at 300 °C, where they differ by up to 0.11 eV, or 10% of its mean size."}}, "decomposition_in_the_gas": {"method": "Single points in Gaussian bases in our DFT code, on PBE0-D3(BJ) structures, for the single steps that a search with the learned potential OrbMol-v2 found likeliest. Saddles have transition-state theory's rates, and bonds that break without one a ceiling, from rejoining at every collision. The rates are for 10 Pa of the vapour in 100 Pa of N2, and are forward ones alone, so less is lost where the products rejoin. Surfaces, chains and routes of several steps aren't counted, and can be far faster. Against 5 measured rates of silanes' and aluminium alkyls' eliminations at high pressure, the rates were off by a mean factor of 18.1 in ωB97M-V, 19.8 in PBE0-D3(BJ) and 86.0 in r²SCAN-D4. As free-energy barriers, in ωB97M-V, 8 differences between them of over 0.2 eV (0.68 on average) were 29% off, and 100% had the right sign. So ωB97M-V missed our pass mark (tenfold, with differences under 50% off and 85% right in sign). No transition metal's rate was checked, nor the slowing at low pressure. These rates aren't in the simulation.", "Ni(CH2CHCH2)Cp": {"fastest_at_400_°C": "Ni(CH2CHCH2)Cp → NiHCp + CH2CCH2", "doubts": ["Some of these results are doubtful; see the notes after them."], "log10 of a ceiling on the calculated channels' forward rate per second at 200, 300 and 400 °C": {"ωB97M-V": [-7.3, -2.6, 0.7], "PBE0-D3(BJ)": [-8.6, -3.6, -0.2], "r²SCAN-D4": [-12.4, -6.8, -2.9], "ωB97M(2)": [-23.1, -15.6, -10.4], "CCSD(T)": [-15.0, -8.9, -4.7]}, "notes_on_the_results": {"doubts": ["The fastest channel, Ni(CH2CHCH2)Cp → NiHCp + CH2CCH2, needs a change of spin, so its real rate may be lower by many powers of ten.", "ωB97M-V's energy of Ni(CH2CHCH2)Cp → NiHCp + CH2CCH2 is 70 kJ/mol below CCSD(T)'s 337 (both electronic), so the main value is unsure.", "The energy of Ni(CH2CHCH2)Cp → NiHCp + CH2CCH2 by ωB97M(2) lies 97 kJ/mol outside the other functionals' 267 to 313 (all electronic). Either side may be wrong."]}}, "CH3OH": {"fastest_at_400_°C": "CH3OH → CH3 + OH", "log10 of a ceiling on the calculated channels' forward rate per second at 200, 300 and 400 °C": {"ωB97M-V": [-27.2, -20.1, -15.0], "PBE0-D3(BJ)": [-26.3, -19.3, -14.4], "r²SCAN-D4": [-24.5, -17.9, -13.2], "ωB97M(2)": [-27.5, -20.3, -15.2], "CCSD(T)": [-26.8, -19.7, -14.8]}}}}, "simulated_growth": {"about": "Simulated every 25 °C. Growth is the metal's atoms a nm² in the last cycle, and counts from 0.15. It's unlimited, as in chemical vapour deposition, if it's over 30 or if a dose of the precursor by itself still deposits over a quarter as much after 200 to 1,900 s of it, on the shared steps, which lack any traps or routes that this cycle's add. That deposit may then still be changing, by tenfold or more. What one reactant deposits otherwise is named at about that share, and etching is a net loss of the metal. Such rates assume an endless supply of gas. Self-limited growth needn't be saturated, since the cycle may clear the residues that stop a reactant by itself. A window is where growth is self-limited, the metal's share of the deposit is within 9 at.% of the film's, the precursor doesn't go on depositing with its residues, and no foreign solid is named. One is named only if it's favoured at the end of every dose (in unlimited growth, of the precursor's), among the elements and the incomplete set of compounds, nearly all binary, that were calculated. The face also has to hold over one atom a nm² of each of its foreign elements, even if only in whole ligands, so a solid may be favoured within a window too. Of several, the one that gains most for each of its atoms is named, though another may be more stable. All four functionals put every checked deposition from a halide, a carbonyl or RuO4 too far uphill, by about half of its enthalpy's mean size, so a lack of growth, or etching, may be false even where they agree.", "doubt": "With no Hubbard U, rev-vdW-DF2 forms NiO from its elements with a static energy of -1.50 eV, 40% less in size than r²SCAN+rVV10's -2.51, so it may miss an oxide. The precursor's carbon has no sink in the model's main runs, so any that stays shuts the face, and limits the growth by assumption. A lack of deposition by the precursor alone, or a window's upper end, is therefore no sign that it's stable. In the other limit, if its carbon can also become graphite with no barrier, which may be too easy, the precursor alone first goes on depositing at 300 °C in rev-vdW-DF2. Only bare C atoms and chains become graphite, so any other fragments can jam the face, and delay that by over 100 K.", "rev-vdW-DF2": {"outcomes": {"50 to 525 °C": "no growth of Ni, with solid C favoured", "550 to 650 °C": "unlimited growth, with solid C favoured"}, "°C": [100, 150, 200, 250, 300, 350, 400], "Ni in a cycle": [0, 0, 0, 0, 0, 0, 0.005], "Ni from the precursor alone, with no sink for its carbon": [0, 0, 0, 0, 0, 0, 0], "Ni from the precursor alone, if its residues can form solids, and its carbon graphite, with no barrier": [0, 0, 0, 0, 3.8, 17, 400], "C left in broken ligands by its first dose": [12, 14, 16, 17, 17, 17, 17], "at_400_°C_where_the_cycles_give_no_growth": {"left_on_each_nm2": {"CCHCHC*": 1.7, "CCHCCHC*": 1.7, "CHCCHC*": 0.62}, "most_limiting_step": "Ni(CH2CHCH2)(Cp)* → Ni(CH2CHCH)(Cp)* + H*, in the dose and purge of Ni(CH2CHCH2)Cp. Its barrier on the bare face is 0.55 eV. Made ten times faster both ways, it raises the growth a few cycles later from 0.005 to 0.0077, the most of 26 tried that pile up no residue. Over the last 20 of 200 more cycles the mean growth is 0.0079 with that haste, and 0.005 without."}}, "r²SCAN+rVV10": {"outcomes": {"50 to 525 °C": "no growth of Ni, with solid C favoured", "550 to 650 °C": "unlimited growth, with solid C favoured"}, "°C": [100, 150, 200, 250, 300, 350, 400], "Ni in a cycle": [0, 0, 0, 0, 0, 0, 0.0078], "Ni from the precursor alone, with no sink for its carbon": [0, 0, 0.013, 0, 0, 0, 0], "Ni from the precursor alone, if its residues can form solids, and its carbon graphite, with no barrier": [0, 0, 0.021, 2.8, 9.4, 28, 540], "C left in broken ligands by its first dose": [11, 12, 13, 17, 18, 18, 18], "at_400_°C_where_the_cycles_give_no_growth": {"left_on_each_nm2": {"CCHCCHC*": 1.8, "CCHCHC*": 1.6, "CHCCHC*": 0.45, "C2*": 0.063}, "most_limiting_step": "C2H2* → C2H2(g), in the dose and purge of CH3OH. Its barrier on the bare face is 2.99 eV. Made ten times faster both ways, it raises the growth a few cycles later from 0.0078 to 0.014, the most of 17 tried that pile up no residue. Over the last 20 of 200 more cycles the mean growth is 0.014 with that haste, and 0.0078 without."}}, "optB88-vdW": {"outcomes": {"50 to 475 °C": "no growth of Ni, with solid C favoured", "500 to 650 °C": "unlimited growth, with solid C favoured"}, "°C": [100, 150, 200, 250, 300, 350, 400], "Ni in a cycle": [0, 0, 0, 0, 0, 0, 0.011], "Ni from the precursor alone, with no sink for its carbon": [0, 0.0061, 0, 0, 0, 0, 0], "Ni from the precursor alone, if its residues can form solids, and its carbon graphite, with no barrier": [0, 0.0061, 0, 0, 2.7, 14, 260], "C left in broken ligands by its first dose": [12, 13, 16, 16, 17, 17, 17], "at_400_°C_where_the_cycles_give_no_growth": {"left_on_each_nm2": {"CCHCHC*": 1.9, "CCHCCHC*": 1.7, "CHCCHC*": 0.28, "C2*": 0.068}, "most_limiting_step": "Ni(CH2CHCH2)(Cp)* → Ni(CH2CHCH)(Cp)* + H*, in the dose and purge of Ni(CH2CHCH2)Cp. Its barrier on the bare face is 0.55 eV. Made ten times faster both ways, it raises the growth a few cycles later from 0.011 to 0.026, the most of 33 tried that pile up no residue. Over the last 20 of 200 more cycles the mean growth is 0.023 with that haste, and 0.011 without."}}, "RPBE": {"outcomes": {"50 to 650 °C": "no growth of Ni"}, "°C": [100, 150, 200, 250, 300, 350, 400], "Ni in a cycle": [0, 0, 0, 0, 0, 0, 0], "Ni from the precursor alone, with no sink for its carbon": [0, 0, 0, 0, 0, 0, 0], "Ni from the precursor alone, if its residues can form solids, and its carbon graphite, with no barrier": [0, 0, 0, 0, 0, 0, 0], "C left in broken ligands by its first dose": [0, 0, 0, 0, 0, 0, 0], "at_400_°C_where_the_cycles_give_no_growth": {"left_on_each_nm2": {}, "most_limiting_step": "Ni(CH2CHCH2)(Cp)* → Ni(cyclo[CCHCHCHCH])(CH2CHCH2)* + H*, in the dose and purge of Ni(CH2CHCH2)Cp. Its barrier on the bare face is 0.42 eV. Made ten times faster both ways, it raises the growth a few cycles later from 1e-05 to 7e-05, the most of 48 tried that pile up no residue. Over the last 20 of 200 more cycles the mean growth is 6.9e-05 with that haste, and 1e-05 without."}}, "rev-vdW-DF2, if every adsorbate crowds every other": {"50 to 500 °C": "no growth of Ni, with solid C favoured", "525 to 650 °C": "unlimited growth, with solid C favoured"}}, "one_simulated_cycle": {"about": "Cycle 100 of rev-vdW-DF2's simulation at 400 °C, on each nm². Only the largest amounts are given.", "doses": [{"dose": "Ni(CH2CHCH2)Cp", "gases_given_off_less_taken_up": {"C2H2(g)": 0.008}, "left_after_its_purge": {"CCHCHC*": 1.7, "CCHCCHC*": 1.6, "CHCCHC*": 0.64}}, {"dose": "CH3OH", "gases_given_off_less_taken_up": {"C2H2(g)": 0.012}, "left_after_its_purge": {"CCHCHC*": 1.7, "CCHCCHC*": 1.7, "CHCCHC*": 0.62}}]}, "simulated_window_up_to_400_°C": {"rev-vdW-DF2": "none", "r²SCAN+rVV10": "none", "optB88-vdW": "none", "RPBE": "none", "agreement": "No functional has one.", "rev-vdW-DF2, if every adsorbate crowds every other": "none"}}